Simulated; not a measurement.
{"formula": "KLaSi(CN2)4", "space_group": "P2_12_12", "property": "Seebeck coefficient against doping and temperature", "of": {"carriers": "holes"}, "method": {"name": "Boltzmann equation at a constant relaxation time, on HSE06's bands with spin–orbit coupling, as our own script fitted them to its levels and r²SCAN's", "program": "The DFT code and BoltzTraP2 26.3.1", "known_error": "In our only tests with gaps over 1 eV in r²SCAN, on three oxides and TiCoSb, whose gaps reach 2.2 eV, it fell short of all 14 measured coefficients, typically by a third."}, "notes": ["BoltzTraP2 interpolated the bands from 190 k-points that symmetry leaves distinct, and misses further points near the edges by about 4 meV.", "Each mass is that of one parabolic band with as many holes and the same conductivity or Seebeck coefficient.", "The values without an axis are for grains of all orientations side by side.", "While one sign of carrier conducts, the coefficient depends on how the relaxation time changes with energy, and not on its length. The second set of values has scattering in proportion to the density of states, which in doped crystals missed measurements by more, nearly always falling short, and sometimes had the wrong sign.", "The highest power factor is sought among the dopings of 10¹⁷ to 10²¹ per cm³ that give the coefficient the carriers' own sign, and leave the Fermi level within 0.5 eV of the gap.", "Doping only moves the Fermi level in the static crystal's bands, which is crude at 10²¹ per cm³. Phonon drag and polarons are left out, and whether the crystal can be so doped or so heated isn't calculated.", "The remaining notes are on the crystal's structure and ground state.", "The gap in r²SCAN is typically 20 to 30% too narrow, by our tests."], "structure": {"cell": {"a": 7.581, "b": 9.511, "c": 6.901}, "sites": [["K", "2a", 0, 0, 0.0812], ["La", "2b", 0, 0.5, 0.7409], ["Si", "2b", 0, 0.5, 0.2473], ["C", "4c", 0.1709, 0.2707, 0.3643], ["C", "4c", 0.2141, 0.7, 0.1258], ["N", "4c", 0.0999, 0.3873, 0.4059], ["N", "4c", 0.1365, 0.5858, 0.0873], ["N", "4c", 0.2106, 0.3073, 0.8462], ["N", "4c", 0.2364, 0.1604, 0.3291]], "relaxed_in": "r²SCAN", "starting_structure": "a calculated one from the Materials Project"}, "values": {"net_doping_per_cm3": [1e+18, 1e+19, 1e+20, 1e+21], "seebeck_coefficient_microvolt_per_K": {"300 K": [675, 477, 282, 107], "600 K": [742, 544, 346, 149], "900 K": [770, 571, 373, 172]}, "seebeck_coefficient_with_scattering_by_density_of_states_microvolt_per_K": {"300 K": [622, 424, 233, 86], "600 K": [708, 510, 313, 123], "900 K": [743, 545, 347, 149]}, "seebeck_coefficient_by_axis_microvolt_per_K": {"a": {"300 K": [685, 487, 291, 111], "600 K": [745, 547, 348, 148], "900 K": [767, 569, 370, 168]}, "b": {"300 K": [676, 478, 283, 107], "600 K": [741, 543, 345, 147], "900 K": [766, 568, 369, 168]}, "c": {"300 K": [605, 407, 208, 40], "600 K": [723, 525, 332, 187], "900 K": [821, 623, 428, 254]}}, "conductivity_over_relaxation_time_1e18_per_ohm_m_s": {"300 K": [0.0073, 0.073, 0.72, 6.6], "600 K": [0.0062, 0.062, 0.61, 5.6], "900 K": [0.005, 0.05, 0.5, 4.5]}, "conductivity_over_relaxation_time_by_axis_1e18_per_ohm_m_s": {"a": {"300 K": [0.0096, 0.096, 0.96, 9.4], "600 K": [0.0086, 0.086, 0.86, 8.0], "900 K": [0.007, 0.07, 0.69, 6.3]}, "b": {"300 K": [0.011, 0.11, 1.1, 9.8], "600 K": [0.0091, 0.091, 0.9, 8.3], "900 K": [0.0073, 0.073, 0.72, 6.5]}, "c": {"300 K": [0.0016, 0.016, 0.14, 0.55], "600 K": [0.00086, 0.0085, 0.082, 0.63], "900 K": [0.00075, 0.0075, 0.074, 0.7]}}, "fermi_level_below_the_valence_band_top_eV": {"300 K": [-0.14, -0.08, -0.02, 0.07], "600 K": [-0.33, -0.22, -0.09, 0.05], "900 K": [-0.55, -0.37, -0.19, 0.01]}, "conductivity_mass_in_electron_masses": {"300 K": [3.8, 3.9, 3.9, 4.3], "600 K": [4.5, 4.5, 4.6, 5.0], "900 K": [5.6, 5.6, 5.7, 6.3]}, "seebeck_mass_in_electron_masses": {"300 K": [4.1, 4.1, 4.1, 3.9], "600 K": [3.4, 3.4, 3.4, 3.0], "900 K": [2.8, 2.8, 2.8, 2.5]}, "highest_power_factor_over_relaxation_time_1e10_W_per_m_K2_s": {"300 K": 8.3, "600 K": 13, "900 K": 14}, "doping_at_that_power_factor_per_cm3": {"300 K": 5e+20, "600 K": 7e+20, "900 K": 8e+20}, "seebeck_coefficient_at_that_power_factor_microvolt_per_K": {"300 K": 153, "600 K": 182, "900 K": 192}, "gap_of_these_bands_eV": 5.23}, "ground_state": {"method": "r²SCAN", "program": "dft", "energy_above_hull_meV_per_atom": 27, "magnetic_order": "none"}, "notes_on_the_results": {"notes": ["The bands are r²SCAN's, corrected by a fit to HSE06's own levels at 59 k-points. Near the edges the fit misses a point that is left out of it by about 27 meV, on average.", "The bands have a gap of 5.23 eV, against a gap of 4.28 eV in r²SCAN with spin–orbit coupling. HSE06 places f bands only roughly, so these results would be unreliable if the narrow f bands of La lay near a band edge, which this calculation doesn't tell.", "Within 0.3 eV of their top, the valence bands have maxima at Γ (one valley), at the zone-boundary point k = (0, 0.5, 0.5) (one valley, 0.12 eV lower), at the zone-boundary point k = (0.5, 0, 0.5) (one valley, in one spin–orbit branch, 0.17 eV lower) and at Γ (one valley, 0.25 eV lower). Here k is in the reciprocal axes of the conventional cell. Near the conduction band's bottom the fit misses one of HSE06's own levels by 167 meV. Valleys with a barrier of under 15 meV between them count as one. Where the coupling parts the spins, a valley that is named for a point may lie beside it."]}, "run_times": {"this_property": ["r²SCAN+SOC single point with band energies, 7 runs (30 atoms, 24 k-points): from 32 s (bands at 16 k-points) to 2.0 min (bands at 52 k-points) on 16 vCPUs, summing to 7.2 min.", "Gaussian-process model of a hybrid's correction to the bands, 5 runs: 2 to 5 s each on 4 vCPUs (AMD EPYC), summing to 17 s.", "HSE06+SOC single point with band energies, 4 runs (30 atoms, 8 k-points, light settings): from 3.6 min (bands at 18 k-points) to 11 min (bands at 12 k-points) on 32 vCPUs, summing to 28 min.", "BoltzTraP2, band interpolation and Boltzmann transport (30 atoms, 48 bands, 190 irreducible k-points): 9 s on 4 vCPUs (AMD EPYC).", "BoltzTraP2, band interpolation and search for valleys (30 atoms, 48 bands, 190 irreducible k-points): 3 s on 4 vCPUs (AMD EPYC).", "Together these used 17 vCPU-hours."]}}